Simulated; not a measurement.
{"what": "Modifying a surface, as before an etch: added S, on bare 4H-SiC(11-20)", "coverage": "16 S atoms in the cell, which is 14.9 per nm², or 8 for each (1×1) cell of the unreconstructed face", "series": "The coverage changes, through 1, 4, 8 and 16 in the cell.", "method": "Plane-wave PAW DFT in our DFT code, with a smooth cutoff centred on 570 eV, a Γ-centred 3×3 mesh, a dipole correction, and Gaussian smearing of 0.02 eV, extrapolated to zero. Slabs and gases were relaxed in r²SCAN+rVV10. RPBE, rev-vdW-DF2 and HSE06 are single points on the r²SCAN+rVV10 structures and lattice, and of those only rev-vdW-DF2 has dispersion. The cell keeps the untreated lattice, so a modified layer can be strained. Energies have no zero-point, thermal or spin–orbit terms, and none is a barrier. Each slab's energy had a search for lower electronic states, spin-polarised ones included (a lighter one in HSE06). Each gas is the lowest of a few shapes, in each functional's own lowest spin, which needn't be the measured ground state.", "starting_surface": "C₅₆Si₅₆, over 107.2 Å². The slab was cut from the bulk crystal, with 7 atomic layers and a bare, relaxed back. The lowest 3 are held. The best arrangements from annealing with the learned potential PET-MAD-S were at most 0.01 eV lower in DFT.", "search": "Basin hopping with short anneals, on the learned potentials PET-MAD-XS and PET-MAD-S (1.6), which have no spin, tried 17,784 structures, with the added atoms on the surface, in its bonds and beneath it. From the lowest, 400 more were tried on another learned potential. The lowest structures with other added elements were also tried here, first on a learned potential. The surface's own atoms could move, but none was added or lost. A structure didn't count if a molecule had come off, if two like added atoms had bonded, if one lay among the held atoms, or if it stood over 6 Å above the starting top. DFT calculated 20 of them and relaxed 11, with PET-MAD-S choosing the optimiser's steps. DFT ranked them without spin, apart from the few that had a search for lower states, and then tried 8 of the others again with spin. The lowest in this cell needn't be the real surface's form, nor one that it can reach.", "known_errors": "This kind's check against measurements passed for structures, and missed for energies and levels. In r²SCAN+rVV10, 25 bond lengths of adatoms on metals, Si and Ge were off by a mean 1.3% (0.03 Å), and the commonest site was right in all 30 layers, though for I on Ni(100) the lowest structure was a rebuilt one, and not the measured overlayer. It overbound H, O, Cl and I on metals by a mean 12% of the bond to the free atom (0.41 eV in 14 cases, against a mark of 8%), and by 28% in the four with a halogen. On those 14, rev-vdW-DF2 erred by 12% and RPBE by 5%. They take the lowest calculated coverage, which can be below the measured one. In r²SCAN+rVV10, eight changes of a work function, ionisation energy or electron affinity were off by a mean 38% (0.51 eV, against a mark of 25%), and 11 of 12 measured signs were right. The largest error was 87% (2.6 eV), for O on diamond, where the search found a rebuilt layer that the real surface needn't have. No binding energy was checked on a semiconductor. Against nine measured enthalpies of reactions among main-group gases, the bare electronic energies were off by a mean 2% (0.16 eV) in r²SCAN+rVV10, 8% in RPBE, 5% in rev-vdW-DF2 and 2% in HSE06. Against four of tungsten's fluorides, which also lack spin–orbit coupling, r²SCAN+rVV10 overbound by a mean 7% (0.9 eV). Removal energies haven't been checked against measurements, and aren't etch rates. They can jump by several eV between coverages, with how well the hole heals. Of about 1,600 whose remaining atoms another calculation also reached, a fifth were over 10% lower with the rest in its lowest known form. RPBE's removal energies can be far below the others'. In one test each on Si, TiN and HfO₂, relaxing the slabs in RPBE at its own volume raised them by 1, 5 and 19% (up to 0.65 eV), which closed under a fifth of that difference. A second search, twice as hard and from another seed, ended over 0.05 eV a cell above or below the first in 3 of 78 plain overlayers, and in 33 of 76 rebuilt layers. Those 33 differed by a median 3% of the mean reaction energy (0.04 eV), and four by over 10%. On the same structures and one k-point, VASP differed from our DFT code by a mean 0.7% in both 173 reaction energies (0.01 eV) and 100 removal energies (0.03 eV). Lower structures can still have been missed. A rebuilt layer's shift of levels depends on the structure that its search ended in, which all the methods share. In 76 such layers a second search moved it by a mean 22% (0.24 eV) in r²SCAN+rVV10, and by up to 2 eV, with a change of sign. It moved 78 plain overlayers' shifts by a mean 4%, and seven of those by 0.05 to 0.5 eV.", "lowest_structure_in_r²SCAN+rVV10": "Back bonds broken in the cell: 15. Added atoms that lie beneath a neighbour: 4. Atoms other than H, N, O, S and halogens that lie over 1.2 Å from the starting places that they best match: 5 C (up to 6.8 Å; 4 lifted by over 1.5 Å, and at most 4.2) and 2 Si (up to 5.9 Å; 2 lifted by over 1.5 Å, and at most 4.0). New bonds among the surface's own atoms: 3 C–C.", "reaction_energies_eV (negative is downhill)": [{"reaction": "1/2 S₂(g) → S(surface)", "mean_from_the_starting_surface": {"r²SCAN+rVV10": -1.41, "RPBE": -0.98, "rev-vdW-DF2": -1.39, "HSE06": -1.27}, "methods_on_its_sign": "they agree", "mean_from_8_to_16_in_the_cell": {"r²SCAN+rVV10": -0.63, "RPBE": -0.22, "rev-vdW-DF2": -0.53, "HSE06": -0.49}}, {"reaction": "S(g) → S(surface)", "mean_from_the_starting_surface": {"r²SCAN+rVV10": -3.83, "RPBE": -3.32, "rev-vdW-DF2": -3.85, "HSE06": -3.59}, "methods_on_its_sign": "they agree"}, {"reaction": "H₂S(g) → S(surface) + H₂(g)", "mean_from_the_starting_surface": {"r²SCAN+rVV10": -0.59, "RPBE": -0.22, "rev-vdW-DF2": -0.62, "HSE06": -0.32}, "methods_on_its_sign": "they agree"}], "taking_off_an_atom": {"about": "The energy to take one atom of the surface into the gas, alone or with ligands from within 5 Å. PET-MAD-S ranked up to 12 unlike atoms that have enough within that reach, mostly with only their own and the nearest others, and DFT relaxed what the easiest of those left behind. That had no further search, so each value is an upper bound on its reaction's energy in this cell. A lone atom was taken from a modified site. Bonds and moves are net changes, since a like atom can drop into the hole. Only these products were tried.", "from_this_surface": [{"leaves_as": "Si(g)", "its_unpaired_electrons_in_r²SCAN+rVV10": 2, "energy_eV": {"r²SCAN+rVV10": 5.97, "RPBE": 4.86, "rev-vdW-DF2": 5.41, "HSE06": 5.72}, "methods_on_the_sign": "they agree", "bonds_cut": {"Si–S": 4}, "net_bonds_gained_by_the_rest": {"C–S": 1, "S–S": 1}, "atoms_tried": 3, "largest_move_of_the_rest_Å": 1.61}, {"leaves_as": "SiS(g)", "its_unpaired_electrons_in_r²SCAN+rVV10": 0, "energy_eV": {"r²SCAN+rVV10": 4.93, "RPBE": 3.21, "rev-vdW-DF2": 4.24, "HSE06": 4.57}, "methods_on_the_sign": "they agree", "bonds_cut": {"Si–S": 4}, "net_bonds_gained_by_the_rest": {"S–S": 1}, "its_ligands": "It had 1 of its 1 ligand already.", "atoms_tried": 3, "largest_move_of_the_rest_Å": 1.32}, {"leaves_as": "CS₂(g)", "its_unpaired_electrons_in_r²SCAN+rVV10": 0, "energy_eV": {"r²SCAN+rVV10": 3.26, "RPBE": 1.85, "rev-vdW-DF2": 2.83, "HSE06": 3.14}, "methods_on_the_sign": "they agree", "bonds_cut": {"C–C": 1, "Si–S": 2}, "net_bonds_gained_by_the_rest": {"Si–S": 1, "C–Si": 1}, "its_ligands": "It had 2 of its 2 ligands already.", "atoms_tried": 4, "largest_move_of_the_rest_Å": 1.96, "doubts": ["Some of these results are doubtful; see the notes after them."], "notes_on_the_results": {"doubts": ["It has little or no gap in r²SCAN+rVV10, and the mesh was chosen for a slab with one."]}}], "from_the_starting_surface": [{"leaves_as": "Si(g)", "its_unpaired_electrons_in_r²SCAN+rVV10": 2, "energy_eV": {"r²SCAN+rVV10": 7.31, "RPBE": 6.17, "rev-vdW-DF2": 6.78, "HSE06": 7.17}, "methods_on_the_sign": "they agree", "bonds_cut": {"C–Si": 3}, "net_bonds_gained_by_the_rest": {"C–C": 2, "C–Si": -2}, "atoms_tried": 3, "largest_move_of_the_rest_Å": 2.42, "with_the_rest_in_its_lowest_known_form": {"about": "Another calculation reached a lower structure of the remaining atoms, by taking SiS off the surface with added S (1 in the cell). Getting there from this one may take several hops, which weren't calculated.", "energy_eV": {"r²SCAN+rVV10": 7.08, "RPBE": 5.91, "rev-vdW-DF2": 6.54, "HSE06": 6.98}}}]}, "the_modified_layer": {"about": "All in r²SCAN+rVV10, as means over each group. For the surface's own atoms, two numbers are the values before and after the modification. Bonds are judged by distance. A back bond joins two of the starting surface's atoms, other than H and terminal groups, and counts as broken once it's 25% longer or another atom has gone into it. ICOHP (more negative for a stronger covalent bond, and not a bond energy) and the bond order ICOBI come from our DFT code's own, still provisional projection, and compare only between bonds of the same elements. Bader's charges are left out where their basins are in doubt. Löwdin's depend on the projection, and show only trends.", "added_atoms": [{"atoms": "7 S, bonded to 1 C and 1 Si", "height_over_those_Å": 0.87, "Bader_charge_e": -0.51, "Löwdin_charge_e": 0.03, "S–Si": {"length_Å": 2.172, "range_Å": [2.1, 2.29], "ICOHP_eV": -6.13, "ICOBI": 0.84}, "S–C": {"length_Å": 1.771, "range_Å": [1.75, 1.83], "ICOHP_eV": -8.71, "ICOBI": 1.03}}, {"atoms": "4 S, bonded to 2 Si", "height_over_those_Å": 0.97, "Bader_charge_e": -1.37, "Löwdin_charge_e": -0.27, "S–Si": {"length_Å": 2.139, "range_Å": [2.1, 2.25], "ICOHP_eV": -6.73, "ICOBI": 0.87}}, {"atoms": "2 S, bonded to 1 C and 1 Si, with at least one of those over 0.6 Å above it", "height_over_those_Å": 0.39, "Bader_charge_e": -0.58, "Löwdin_charge_e": -0.04, "S–C": {"length_Å": 1.789, "range_Å": [1.76, 1.82], "ICOHP_eV": -8.55, "ICOBI": 1.01}, "S–Si": {"length_Å": 2.207, "range_Å": [2.15, 2.27], "ICOHP_eV": -5.96, "ICOBI": 0.82}}, {"atoms": "1 S, bonded to 3 Si", "height_over_those_Å": 0.8, "Bader_charge_e": -1.42, "Löwdin_charge_e": -0.12, "S–Si": {"length_Å": 2.227, "range_Å": [2.15, 2.32], "ICOHP_eV": -5.29, "ICOBI": 0.69}}, {"atoms": "1 S, bonded to 1 C and 2 Si, with at least one of those over 0.6 Å above it", "height_over_those_Å": -0.17, "Bader_charge_e": -0.78, "Löwdin_charge_e": 0.26, "S–Si": {"length_Å": 2.201, "ICOHP_eV": -5.5, "ICOBI": 0.7}, "S–C": {"length_Å": 1.777, "ICOHP_eV": -8.5, "ICOBI": 0.96}}, {"atoms": "1 S, bonded to 2 Si, with at least one of those over 0.6 Å above it", "height_over_those_Å": 0.52, "Bader_charge_e": -1.33, "Löwdin_charge_e": -0.24, "S–Si": {"length_Å": 2.16, "range_Å": [2.08, 2.24], "ICOHP_eV": -6.82, "ICOBI": 0.94}}], "lowest_and_highest_added_atom_over_the_starting_top_Å": [0.11, 5.11], "mean_distance_to_the_nearest_like_added_atom_Å": {"S": 3.01}, "the_surface's_atoms": [{"atoms": "2 C, bonded to 1 S of the added atoms", "rise_Å": 0.34, "Bader_charge_e": [-2.78, -1.69], "change_of_Löwdin_charge_e": 0.4, "back_bonds_an_atom": {"before": 3.0, "kept": 2.5, "broken": 0.5, "new": {"C": 0.5}}, "kept_back_bonds": {"to": "Si", "length_Å": [1.787, 1.935], "ICOHP_eV": [-8.77, -6.48], "ICOBI": [1.045, 0.78]}}, {"atoms": "4 lifted C, bonded to 2 S of the added atoms", "rise_Å": 3.53, "Bader_charge_e": [-2.76, -0.25], "change_of_Löwdin_charge_e": 0.84, "back_bonds_an_atom": {"before": 3.0, "kept": 0.0, "broken": 3.0, "new": {"C": 1.0}}}, {"atoms": "7 Si, bonded to 1 S of the added atoms", "rise_Å": -0.01, "Bader_charge_e": [2.86, 2.83], "change_of_Löwdin_charge_e": -0.13, "back_bonds_an_atom": {"before": 3.7, "kept": 3.0, "broken": 0.7}, "kept_back_bonds": {"to": "C", "length_Å": [1.863, 1.876], "ICOHP_eV": [-7.42, -7.17], "ICOBI": [0.856, 0.834]}}, {"atoms": "3 Si, bonded to 2 S of the added atoms", "rise_Å": 0.37, "Bader_charge_e": [2.74, 2.73], "change_of_Löwdin_charge_e": -0.2, "back_bonds_an_atom": {"before": 3.0, "kept": 2.0, "broken": 1.0}, "kept_back_bonds": {"to": "C", "length_Å": [1.8, 1.876], "ICOHP_eV": [-8.35, -7.11], "ICOBI": [1.024, 0.862]}}, {"atoms": "1 Si, bonded to 3 S of the added atoms", "rise_Å": 0.45, "Bader_charge_e": [2.74, 2.63], "change_of_Löwdin_charge_e": -0.25, "back_bonds_an_atom": {"before": 3.0, "kept": 2.0, "broken": 1.0}, "kept_back_bonds": {"to": "C", "length_Å": [1.809, 1.963], "ICOHP_eV": [-8.17, -5.9], "ICOBI": [0.966, 0.735]}}, {"atoms": "2 lifted Si, bonded to 4 S of the added atoms", "rise_Å": 3.7, "Bader_charge_e": [2.76, 2.65], "change_of_Löwdin_charge_e": -0.44, "back_bonds_an_atom": {"before": 3.0, "kept": 0.0, "broken": 3.0}}], "broken_back_bonds_in_the_cell": 15, "the_cell's_net_and_summed_absolute_moments_μB": {"after": [2.0, 2.0]}}, "levels_eV": {"about": "The edges are the highest filled and lowest empty levels on the mesh, from the vacuum over the top face. The whole slab's are often states of its untreated back, so the upper half's take only levels with a third or more of their weight above about the starting slab's middle, and can jump by 1 eV or more as a level crosses that share. They are a thin slab's, which may be surface states, and aren't the bulk's ionisation energy or electron affinity.", "edges": {"r²SCAN+rVV10": {"before": {"whole_slab": [-5.64, -4.63], "upper_half": [-5.64, -4.63]}, "after": {"whole_slab": [-5.67, -5.0], "upper_half": [-5.67, -5.0]}}, "HSE06": {"before": {"whole_slab": [-5.95, -4.39], "upper_half": [-5.95, -4.39]}, "after": {"whole_slab": [-6.04, -4.8], "upper_half": [-6.04, -4.8]}}}, "rise_of_the_vacuum_level_over_the_held_atoms'_potential": {"r²SCAN+rVV10": 0.43, "RPBE": 0.39, "rev-vdW-DF2": 0.27, "HSE06": 0.53}}, "other_structures": {"others_that_r²SCAN+rVV10_relaxed_to_within_0.01_to_0.2_eV_a_cell": 4, "some_with_other_sites_or_bonds (which needn't be the next lowest)": [{"r²SCAN+rVV10_energy_above_this_one_eV_a_cell": 0.1, "added_atoms": "6 S bonded to 1 C and 1 Si; 4 S bonded to 2 Si; 3 S bonded to 1 C and 1 Si, with at least one of those over 0.6 Å above it; 1 S bonded to 1 C and 2 Si, with at least one of those over 0.6 Å above it; 1 S bonded to 1 Si; 1 S bonded to 3 Si. Broken bonds of the surface's own: 15. New ones: 4."}, {"r²SCAN+rVV10_energy_above_this_one_eV_a_cell": 0.12, "added_atoms": "6 S bonded to 1 C and 1 Si; 4 S bonded to 2 Si; 3 S bonded to 1 C and 1 Si, with at least one of those over 0.6 Å above it; 1 S bonded to 2 C; 1 S bonded to 2 Si, with at least one of those over 0.6 Å above it; 1 S bonded to 3 Si. Broken bonds of the surface's own: 14. New ones: 2."}]}, "structure": {"about": "Relaxed in r²SCAN+rVV10, in Cartesian Å, and without its 64 deepest atoms.", "cell": [[10.652, 0.0, 0.0], [0.0, 10.068, 0.0], [0.0, 0.0, 29.0]], "added": ["S 2.33 6.34 16.40", "S 5.56 5.59 16.34", "S 8.41 5.75 15.91", "S 0.42 4.26 15.70", "S 5.00 8.06 14.47", "S 3.59 4.58 13.81", "S 2.02 7.78 13.58", "S 7.79 8.14 13.47", "S 8.20 3.12 13.45", "S 10.18 5.99 13.07", "S 1.14 2.62 12.60", "S 8.70 0.58 11.67", "S 3.47 0.66 11.63", "S 5.43 2.99 11.58", "S 5.17 8.27 11.45", "S 0.05 8.41 11.40"], "others": ["C 6.84 6.31 15.36", "C 1.16 5.77 15.21", "Si 4.00 6.29 15.05", "C 6.61 7.34 14.49", "Si 9.34 4.54 14.47", "C 0.95 6.43 14.04", "C 3.34 4.84 12.03", "Si 3.12 2.88 11.46", "Si 7.13 7.43 11.42", "Si 8.93 2.65 11.39", "Si 1.95 7.44 11.35", "C 2.09 5.57 11.28", "C 6.94 5.68 11.24", "C 0.06 3.18 11.24", "Si 5.16 5.15 11.23", "Si 0.27 5.01 11.22", "Si 7.95 5.06 9.86", "C 8.00 8.15 9.83", "C 8.02 3.17 9.81", "C 9.82 5.67 9.80", "Si 2.65 10.07 9.78", "C 2.69 8.17 9.77", "Si 7.97 10.02 9.75", "Si 9.76 7.55 9.70", "C 2.62 3.18 9.68", "Si 6.28 2.47 9.67", "Si 0.87 2.52 9.66", "Si 4.43 7.52 9.62", "Si 2.70 5.04 9.59", "C 4.44 5.65 9.58", "C 0.98 0.69 9.53", "C 6.31 0.66 9.52", "Si 7.12 7.52 8.23", "Si 8.88 2.52 8.22", "C 8.87 0.62 8.22", "Si 3.56 2.49 8.22", "C 3.55 0.60 8.21", "C 7.16 5.64 8.20", "Si 1.76 7.56 8.20", "C 5.34 3.14 8.19", "Si 10.64 5.04 8.18", "Si 10.64 10.05 8.17", "C 10.64 8.17 8.17", "Si 5.31 10.04 8.16", "C 10.63 3.17 8.16", "C 5.35 8.16 8.15", "C 1.75 5.68 8.15", "Si 5.38 5.02 8.14"]}, "run_times": ["r²SCAN+rVV10 relaxation of the starting surface in our DFT code, with other functionals' single points (112 atoms): 855 s on 16 vCPUs (Intel Xeon).", "r²SCAN+rVV10 relaxations of a gas in our DFT code, with other functionals' single points, 7 runs (1 to 3 atoms): 29 to 835 s each on 8 vCPUs (AMD EPYC, AMD EPYC 9755).", "relaxations with the treatment undone, on the learned potential PET-MAD-S (1.6): 30 s on 16 vCPUs (AMD EPYC 9755).", "r²SCAN+rVV10 relaxations of the surfaces that products leave behind, in our DFT code, with other functionals' single points, 2 runs (111 to 125 atoms): 4,092 to 12,313 s each on 16 vCPUs (Intel Xeon, Intel Xeon 6975P-C).", "HSE06 single points in our DFT code, from r²SCAN+rVV10's states, 2 runs (112 to 125 atoms): 55 to 135 s each on one H100.", "basin hopping on the learned potentials PET-MAD-XS and PET-MAD-S (1.6), 2 runs (128 atoms): 2,942 to 4,847 s each on 16 vCPUs (Intel Xeon).", "random changes to structures, with no calculation, 2 runs: 8 s each on 4 vCPUs (Intel Xeon).", "relaxations with a learned potential, and not DFT, 3 runs (128 atoms): 2 to 26 s each on one shared H100.", "r²SCAN+rVV10 relaxations of a coverage's candidates in our DFT code, with other functionals' single points, 2 runs (128 atoms): 8,599 to 10,468 s each on 16 vCPUs (Intel Xeon, Intel Xeon 6975P-C)."]}